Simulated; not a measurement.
{"formula": "Rh3PuO6", "space_group": "Cmmm", "property": "relaxed structure and formation energy", "method": {"name": "r²SCAN", "program": "dft", "known_error": "On compounds of Pa to Cm in our tests, with or without rVV10, it missed over 50 measured formation enthalpies by 0.07 to 0.08 eV per atom and 147 volumes by 2.2% on average."}, "notes": ["A learned potential took the relaxation's first steps, and DFT finished it. No distortion of lower symmetry was looked for, except any that an order of spins or orbitals brings, so the crystal may be unstable against one.", "The values with spin–orbit coupling rest on a further run, with no atom moved and the spins started along c. All the others leave it out. With Pa to Cm we haven't tested the coupling's effect on the formation energy against measurement, and it can differ much between functionals and between programs.", "The hull is built from a list of measured and predicted phases of these elements, in the same method. Most of those were relaxed by a learned potential and then loosely by DFT, which in a few left the potential's cell as it was.", "In our tests the cohesive energies of 22 transition metals missed by 0.4 eV per atom on average, and a compound carries its elements' errors in proportion.", "In our tests the cohesive energies of Th to Cm missed by up to 1 eV per atom.", "The density takes Pu's mass number as 244.", "The states at the Fermi level are averaged over about 0.1 eV.", "A label such as Rh1 counts that element's sites, in the structure's order.", "The formation energy is relative to fcc Rh, distorted δ-Pu (not its usual form, antiferromagnetic in r²SCAN, unlike the real metal) and O₂ molecules.", "Our list of phases has no other structure of this formula, so none was compared.", "A partly filled 5f shell has several states in r²SCAN, and a calculation can end in one that is up to 0.1 eV per atom above the lowest, with another gap and another ranking of the magnetic orders.", "The moments on plutonium are the spins alone, without the orbital moment, which opposes the spin and is usually as large or larger. The real moments on plutonium, and their order, may be quite different, or they may vanish.", "Plutonium has no stable isotope, so this crystal is radioactive.", "r²SCAN puts the filled 5f levels of plutonium too high and the empty ones too low, which can close a gap.", "Without a U, r²SCAN can turn an insulating oxide or halide with moments into a metal.", "The magnetic orders were compared without spin–orbit coupling, which is strong on Rh, and can change which is lowest.", "r²SCAN can give a metal moments that are too large, or that the real one lacks, and can choose the wrong order."], "caution": "Some of these results are doubtful; see the notes after them.", "values": {"formation_energy_eV_per_atom": -1.598, "energy_above_hull_meV_per_atom": 72, "cohesive_energy_eV_per_atom": 5.26, "band_gap_eV": 0.0, "states_at_fermi_level_per_eV_per_atom": 0.38, "unenhanced_sommerfeld_coefficient_mJ_per_K2_per_mol_of_atoms": 0.9, "density_g_per_cm3": 9.1, "volume_Å3_per_atom": 11.84, "magnetic_order": "antiferromagnetic", "kind_of_order_is_decided_in_this_method": false, "net_moment_μB_per_formula_unit": 0.0, "formation_energy_with_spin_orbit_eV_per_atom": -1.607, "band_gap_with_spin_orbit_eV": 0.0, "states_at_fermi_level_with_spin_orbit_per_eV_per_atom": 0.47, "dimensions_of_bonding": 3, "is_polar": false, "nearest_neighbours_Å": {"Rh–O": 1.98, "Pu–O": 2.28}, "neighbours": {"Rh1": "4 O at 1.98 Å [RhO₄ square, angles 83 to 97°]", "Rh2": "6 O (2 at 2.02 and 4 at 2.07 Å) [RhO₆ octahedron, angles 75 to 105°]", "Pu": "8 O (4 at 2.28 and 4 at 2.46 Å) [distorted PuO₈ cube]", "O1": "2 Rh at 2.02 Å (124° apart) and 2 Pu at 2.28 Å", "O2": "3 Rh (1 at 1.98 and 2 at 2.07 Å) and 1 Pu at 2.46 Å"}, "shortest_distances_of_other_pairs_Å": {"Rh–Rh": 3.29, "Pu–Pu": 3.29, "Rh–Pu": 3.5}, "lowest_mixture_of_other_formulas": [{"formula": "Rh2O3", "space_group": "Pbcn", "share_of_atoms": 0.667, "formation_energy_eV_per_atom": -0.894, "structure_is_from": "the Materials Project"}, {"formula": "PuO2", "space_group": "Fm-3m", "share_of_atoms": 0.3, "formation_energy_eV_per_atom": -3.581, "structure_is_from": "the Materials Project"}, {"formula": "Rh", "share_of_atoms": 0.033}], "energy_above_that_mixture_meV_per_atom": 72}, "structure": {"cell": {"a": 7.111, "b": 10.124, "c": 3.29}, "sites": [["Rh", "2a", 0, 0, 0], ["Rh", "4f", 0.25, 0.25, 0.5], ["Pu", "2b", 0.5, 0, 0], ["O", "4j", 0, 0.3437, 0.5], ["O", "8p", 0.2075, 0.1301, 0]], "relaxed_in": "r²SCAN", "before_relaxation": {"source": "a calculated one from the Alexandria database", "space_group": "Cmmm", "cell": {"a": 7.204, "b": 10.102, "c": 3.348}, "sites": [["Rh", "2a", 0, 0, 0], ["Rh", "4f", 0.25, 0.25, 0.5], ["Pu", "2b", 0.5, 0, 0], ["O", "4j", 0, 0.348, 0.5], ["O", "8p", 0.2104, 0.1288, 0]]}}, "notes_on_the_results": {"notes": ["Through its 4 O, Rh1 shares edges with 2 Pu, and corners with 8 Rh (Rh–O–Rh 120°). Through its 6 O, Rh2 shares edges with 2 Rh and 4 Pu, and corners with 6 Rh (Rh–O–Rh 120 to 124°). Through its 8 O, Pu shares edges with 10 Rh and 2 Pu.", "The magnetic order is undecided, since the lowest states are too close to rank with confidence.", "In its magnetic order, a distortion shifts atoms by up to 0.09 Å, which is averaged out in the structure that is given."]}, "run_times": {"relaxation_and_ground_state": ["The learned potential PET-OMat, first guess at the structure, which DFT may not use (10 atoms): 10 s on 4 vCPUs (AMD EPYC).", "r²SCAN single point, 12 runs (spin-polarised): from 43 s (10 atoms, 144 k-points, light settings) to 2.1 min (20 atoms, 72 k-points, light settings) on 4 vCPUs (Intel Xeon), summing to 14 min.", "r²SCAN single point, 11 runs (spin-polarised): from 51 s (20 atoms, 72 k-points, light settings) to 5.3 min (40 atoms, 192 k-points) on 16 vCPUs (Intel Xeon), summing to 26 min.", "r²SCAN relaxation, 3 runs (spin-polarised): from 91 s (10 atoms, 324 k-points, 6 steps) to 33 min (40 atoms, 192 k-points, 9 steps) on 16 vCPUs (Intel Xeon), summing to 61 min.", "r²SCAN single point with band energies (40 atoms, 192 k-points, bands at 162 k-points, spin-polarised): 12 min on 16 vCPUs (Intel Xeon).", "r²SCAN single point with density of states (40 atoms, 48 k-points, 384-point k-mesh for the density of states, spin-polarised): 2.8 min on 16 vCPUs (Intel Xeon).", "r²SCAN+SOC single point with density of states (40 atoms, 48 k-points, 384-point k-mesh for the density of states): 49 min on 16 vCPUs (Intel Xeon).", "Together these used 41 vCPU-hours."]}}